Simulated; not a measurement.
{"formula": "Ca10(PO4)6Se", "space_group": "P-3", "property": "lattice thermal conductivity", "of": {"temperature_K": 600}, "method": {"name": "the phonons' Boltzmann equation with three-phonon, four-phonon and isotope scattering, and wave-like tunnelling between branches, on forces from r²SCAN", "program": "The DFT code, phono3py 4.13 and FourPhonon 1.3, with our own scripts for the force constants", "known_error": "In our tests near 300 K, some in PBEsol, crystals that were too anharmonic for this method or had imaginary modes came out at 0.3 to 4 times the measured value."}, "notes": ["An element's sites are numbered in the order in which the structure lists them.", "Wavevectors q are in the reciprocal axes of the conventional cell.", "The remaining notes are on the crystal's structure and ground state.", "The gap in r²SCAN is typically 20 to 30% too narrow, by our tests."], "caution": "Some of these results are doubtful; see the notes after them.", "structure": {"cell": {"a": 9.497, "c": 6.827}, "sites": [["Ca", "2d", "1/3", "2/3", 0.0124], ["Ca", "2d", "1/3", "2/3", 0.5204], ["Ca", "6g", 0.0128, 0.2626, 0.7496], ["P", "6g", 0.029, 0.4002, 0.2511], ["O", "6g", 0.0704, 0.3069, 0.4043], ["O", "6g", 0.0993, 0.3902, 0.0525], ["O", "6g", 0.1159, 0.5838, 0.302], ["O", "6g", 0.1569, 0.6734, 0.7551], ["Se", "1a", 0, 0, 0]], "relaxed_in": "r²SCAN", "starting_structure": "a measured one from the Crystallography Open Database"}, "values": {"conductivity_W_per_m_K": null}, "ground_state": {"method": "r²SCAN", "program": "dft", "energy_above_hull_meV_per_atom": 0, "magnetic_order": "none"}, "notes_on_the_results": {"notes": ["The conductivity isn't settled, since at 600 K the calculated widths of its phonons are on average 10.9% of their frequencies, and we trust this perturbation theory only up to 8%. Without four-phonon scattering, whose calculated rates are unsure once they are so high, the mean width would be 5.8%. The fitted force constants give no imaginary phonon.", "The solution itself came to 1.03 W/(m K), as a mean over directions. That and the figures below may be far off, and count as no values. In our tests, crystals that were too anharmonic mostly came out at 0.4 to 0.9 times their measured conductivities, but CuI at 4 times. The force constants were fitted to the forces in 48 randomly displaced supercells, with Born charges found by perturbation theory with r²SCAN.", "By direction, the solution came to 0.98 W/(m K) in the plane of a and b, and 1.12 along c.", "The heat capacity is 2.82 MJ/(m³ K). In displacements as large as classical thermal motion's, the cubic forces are 19% of the harmonic ones. The strongest bonds set that figure, which says little of a loosely held atom. Over all the modes, most of which carry little heat, the phonons' widths are on average 10.9% of their frequencies, and would be 5.8% without four-phonon scattering. Four-phonon collisions make 37% of the scattering of those that carry the heat.", "Half of the heat is carried by phonons below 73 cm⁻¹, and nine tenths below 308, in a spectrum that reaches 1136 and whose widest gap runs from 612 to 945. Half is carried by free paths of over 1.0 nm, in modes that hold 1.1% of the heat capacity. Half is carried by phonons that are faster than 2.3 km/s, and half by those that live longer than 0.46 ps. These medians follow whichever modes still carry the heat, so more scattering can raise them.", "By frequency, in steps of 100 cm⁻¹ from zero, the shares of the heat are 65, 16, 8, 4, 1 and 1%, with 4% above 600. By branch, counted from the lowest at each wavevector, the first 6 carry 13, 30, 6, 3, 5 and 2%, and the other 117 together 41%.", "These are the 8 modes with the largest shares of the heat on this mesh of 125 wavevectors, each with its number of equivalent wavevectors, its frequency, speed and lifetime, and their joint share: branch 2 at q = (1/5, 0, 0), ×6, 30 cm⁻¹, 3.4 km/s, 4.6 ps, 12.8%; branch 1 at q = (1/5, 0, 0), ×6, 28 cm⁻¹, 3.2 km/s, 2.4 ps, 6.0%; branch 2 at q = (0, 0, 1/5), ×2, 37 cm⁻¹, 3.6 km/s, 3.1 ps, 4.6%; branch 1 at q = (0, 0, 1/5), ×2, 37 cm⁻¹, 3.6 km/s, 3.1 ps, 4.6%; branch 2 at q = (1/5, 0, 1/5), ×6, 46 cm⁻¹, 3.5 km/s, 1.4 ps, 4.2%; branch 5 at q = (0, 0, 1/5), ×2, 70 cm⁻¹, 6.4 km/s, 0.46 ps, 2.1%; branch 7 at q = (0, 1/5, 1/5), ×6, 89 cm⁻¹, 5.0 km/s, 0.29 ps, 1.9%; branch 2 at q = (1/5, 1/5, 1/5), ×6, 61 cm⁻¹, 3.1 km/s, 0.92 ps, 1.7%. The modes nearest Γ also stand for the longer waves that the mesh misses, so their shares, and those of the lowest frequencies, depend on the mesh. The four-phonon rates are sampled at random, so the lifetime and share of a mode that is scattered mostly that way can be far off.", "It would be 22% higher without four-phonon scattering, the same with one isotope of each element, and the same by relaxation times. Tunnelling between modes gives 76% of it, or 0.78 W/(m K), which is left out of the shares of the heat above. Our own correction for the longest sound waves, which phono3py's mesh samples poorly, gives 4% of the conductivity. In grains of 100 nm, whose walls scatter every phonon, it is 1.01 W/(m K), or 98% as much. Of the heat in those grains, tunnelling aside, half is carried below 76 cm⁻¹ and nine tenths below 312, and the lowest three branches carry 47%. With the bulk crystal's tunnelling, the conductivity within such a grain is 0.97 W/(m K) along a, 0.97 along b and 1.11 along c. Tunnelling isn't calculated again for the mean values without four-phonon scattering, with one isotope of each element and in grains, but is held at 0.78 W/(m K).", "By the fitted force constants, the lowest optical mode at Γ is 62 cm⁻¹, with 56% of its kinetic energy on O (28% on O1 and 11% on O3) and 32% on Ca (23% on Ca3); and the lowest mode of the waves that double the cell, at M, is 44 cm⁻¹, with 46% of its kinetic energy on Ca (35% on Ca3 and 10% on Ca2) and 46% on O (22% on O1).", "At 600 K its phonons are strongly damped. Heat then also shifts their frequencies, which is left out, and can change the value by a third or more.", "A separate calculation of its harmonic spectrum, by frozen waves, found no imaginary mode at its own wavevectors."]}, "run_times": {"this_property": ["Drawing of randomly displaced supercells: 5 s on 4 vCPUs (Intel Xeon).", "r²SCAN single point, 52 runs: from 13 s (123 atoms, 2 k-points) to 52 s (205 atoms, 2 k-points) on 16 vCPUs (AMD EPYC), summing to 22 min.", "r²SCAN DFPT permittivity and Born charges with their ground state (41 atoms, 24 k-points, further k-points of its own for the field's response): 40 s on 16 vCPUs (AMD EPYC).", "phono3py and FourPhonon, phonon Boltzmann transport with three-phonon scattering and randomly sampled four-phonon processes, after a fit of force constants to given forces (41 atoms, 125 three-phonon q-points): 9.6 min on 16 vCPUs (AMD EPYC).", "Together these used 8.5 vCPU-hours."]}}